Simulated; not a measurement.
{"formula": "CaRu2O6", "space_group": "P-31m", "property": "infrared spectrum", "method": {"name": "PBEsol+U (U = 3.5 eV on Ru), from the harmonic vibrations at Γ and the Born charges", "program": "dft", "known_error": "In our tests of r²SCAN on 200 measured infrared and Raman lines of 41 crystals, half of the frequencies were within 1.6% and nine in ten within 7%, soft ones worst, but no intensity was compared with a measurement; none of those tests was in PBEsol+U."}, "notes": ["By symmetry, the optical modes are 2A1g + 4Eg, seen in Raman spectra alone; 3A2u + 4Eu, seen in infrared spectra alone; and A1u + 2A2g, seen in neither.", "The lines are at their harmonic, transverse frequencies. Stability away from Γ wasn't calculated. Only some are described one by one, mostly the strongest. Intensities are areas, averaged over directions and for a mole of the formula as it's written. A relative one has the largest as 100, and is null where symmetry forbids the line. Brackets give the direction of the field that is absorbed. Only the main shares of the kinetic energy are given. A line with no motion named may still stretch bonds.", "The remaining notes are on the crystal's structure and ground state.", "r²SCAN can choose the wrong magnetic order, or give one to a crystal that really has none."], "caution": "The crystal's structure or ground state is in some doubt; see the notes after the results.", "structure": {"cell": {"a": 5.176, "c": 4.905}, "sites": [["Ca", "1a", 0, 0, 0], ["Ru", "2d", "1/3", "2/3", 0.5], ["O", "6k", 0.3714, 0, 0.2868]], "relaxed_in": "r²SCAN", "starting_structure": "a calculated one from the Alexandria database"}, "values": {"infrared_active_lines": 7, "strongest_line_cm-1": 484, "its_intensity_km_per_mol": 9291, "total_intensity_km_per_mol": 12423, "highest_polar_longitudinal_frequency_cm-1": 670, "lines": [{"frequency_cm-1": 168, "symmetry": "A2g", "relative_intensity": null, "raman_active": false, "kinetic_energy": "Ru 95%"}, {"frequency_cm-1": 170, "symmetry": "A2u (∥ c)", "relative_intensity": 3, "raman_active": false, "kinetic_energy": "Ca 56%, O 44%"}, {"frequency_cm-1": 187, "symmetry": "Eu (⊥ c)", "relative_intensity": 4, "raman_active": false, "kinetic_energy": "Ca 88%"}, {"frequency_cm-1": 300, "symmetry": "Eu (⊥ c)", "relative_intensity": 14, "raman_active": false, "kinetic_energy": "O 87%"}, {"frequency_cm-1": 484, "symmetry": "Eu (⊥ c)", "relative_intensity": 100, "raman_active": false, "kinetic_energy": "O 83%, Ru 17%", "motion": "stretches Ru–O"}, {"frequency_cm-1": 547, "symmetry": "A2u (∥ c)", "relative_intensity": 11, "raman_active": false, "kinetic_energy": "O 72%, Ru 28%", "motion": "stretches Ru–O"}, {"frequency_cm-1": 653, "symmetry": "A1u", "relative_intensity": null, "raman_active": false, "kinetic_energy": "O 100%", "motion": "stretches Ru–O"}], "all_absorbing_lines_cm-1": [170, 187, 263, 300, 484, 518, 547], "their_relative_intensities": [3, 4, 1, 14, 100, 0, 11]}, "ground_state": {"method": "r²SCAN", "program": "dft", "energy_above_hull_meV_per_atom": 0, "magnetic_order": "antiferromagnetic"}, "notes_on_the_results": {"notes": ["Perturbation theory here doesn't take r²SCAN with spin, so the crystal was relaxed again in PBEsol+U, with a U of 3.5 eV on Ru. These results are for that crystal, and the structure that is given is the one from which it began. The new cell is 0.9% smaller, and its gap on the k-mesh is 1.24 eV.", "The Born charges, as means over directions and each element's atoms, are 2.93 for Ca, 6.05 for Ru and −2.50 for O.", "The remaining notes are on the crystal's structure and ground state.", "Without a U, the gap in r²SCAN of a compound with moments on an open d shell can be several times too narrow.", "The ground state leaves out spin–orbit coupling, which is strong on Ru, and can change or remove the moments, and with them the order and any gap."]}, "run_times": {"this_property": ["PBEsol+U single point, 2 runs (18 atoms, spin-polarised): 10 s (196 k-points) and 16 s (48 k-points) on 4 vCPUs.", "PBEsol+U relaxation (18 atoms, 48 k-points, spin-polarised, 4 steps): 49 s on 4 vCPUs (Intel Xeon).", "PBEsol+U single point with band energies, 3 runs (18 atoms, 196 k-points, spin-polarised): from 4 s (bands at 16 k-points) to 7 s (bands at 52 k-points) on 16 vCPUs (AMD EPYC), summing to 17 s.", "PBEsol+U DFPT Γ-point phonons, permittivity and Born charges with their ground state (18 atoms, 144 k-points, 144-point k-mesh for the field's response in a reduced basis, spin-polarised): 4.9 min on 16 vCPUs (AMD EPYC).", "Together these used 88 vCPU-minutes."]}}